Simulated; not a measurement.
{"formula": "Sr2InSnN", "space_group": "P2_1/m", "property": "optical response and colour of a metal", "method": {"name": "r²SCAN+rVV10", "program": "dft", "known_error": "In our tests on 21 metals, its reflectance near 633 nm missed the measured one by 4 percentage points in the median, but by 19 to 28 in copper, TiN and AuAl₂, and in an earlier test by 38 in VN."}, "notes": ["The spectrum is that of independent particles, without local fields or spin–orbit coupling. The free electrons' damping isn't calculated, but taken as 0.1 eV. The transitions between bands are smeared by 0.1 eV, and their lifetimes, which would smooth peaks and dips, are left out.", "A reflectance is a flat surface's at normal incidence, and the colour is that of its mirror reflection in daylight. They and ε are means over polarisations. The film is free-standing and has that mean ε, and the sunlight is AM1.5G. The sphere is far smaller than the wavelength, and a value for a range is a mean over photon energy. The dip is the lowest clear local minimum from 390 to 750 nm, and its place is only rough."], "caution": "Some of these results are doubtful; see the notes after them.", "structure": {"cell": {"a": 7.392, "b": 4.355, "c": 8.838, "beta": 107.87}, "sites": [["Sr", "2e", 0.1777, 0.25, 0.3669], ["Sr", "2e", 0.1856, 0.25, 0.9649], ["In", "2e", 0.542, 0.25, 0.7557], ["Sn", "2e", 0.6945, 0.25, 0.3049], ["N", "2e", 0.8412, 0.25, 0.8341]], "relaxed_in": "r²SCAN+rVV10", "starting_structure": "a calculated one from the Open Quantum Materials Database"}, "values": {"unscreened_plasma_energy_of_free_electrons_eV": null, "polarisation_of_plasmon_and_onset": "none, as they are those of the mean ε", "lowest_plasmon_eV": null, "interband_onset_eV": 1.03, "reflectance_percent": {"450 nm": 46, "550 nm": 44, "633 nm": 40, "650 nm": 40}, "permittivity_at_633_nm": {"ε1": 13, "ε2": 11}, "dip_in_reflectance": {"wavelength_nm": 710, "reflectance_percent": 38}, "interband_ε2": {"0.5 eV": 0.0, "0.75 eV": 0.06, "1 eV": 0.58, "1.25 eV": 10, "1.5 eV": 13, "2 eV": 12, "3 eV": 11, "5 eV": 5.0}, "colour_CIELAB": {"L*": 72, "a*": -2, "b*": -3, "C*": 3}, "sunlight_absorbed_by_an_opaque_piece_percent": 59, "daylight_through_a_10_nm_film_percent": 30, "width_of_hyperbolic_range_eV": 0.0, "absorption_of_a_small_sphere_in_water_um2_per_um3": {"400 to 700 nm": 14, "700 to 1350 nm": 2.7}, "mean_interband_ε2_from_800_to_2500_nm": 4.9}, "ground_state": {"method": "r²SCAN+rVV10", "program": "dft", "energy_above_hull_meV_per_atom": 59, "magnetic_order": "none"}, "notes_on_the_results": {"notes": ["In this method it is a semimetal, whose few free carriers depend on how the Fermi level is smeared. Their plasma energy comes out about 0.5 eV (0.7 along b, 0.3 at 47° from c and 0.2 at 30° from a), which is too rough to count as a value, and the plasmon gets none either.", "Up to 8 eV, the mean ε₂ of the transitions between bands has local peaks of 15 at 1.4 eV, 15 at 2.3 eV and 10 at 4.2 eV. It first reaches 1 at 1.03 eV.", "At 633 nm, depending on the polarisation, the reflectance runs from 36 to 43%, a contrast of 7 points.", "The absorption of a small sphere of it in water has no strong, clear peak between 0.5 and 5 eV, but rises to 64 μm² per μm³ by 5 eV. The sphere's plasmon needs ε₁ near −3.5 and a small ε₂.", "From 2.58 eV to 6.02 eV, ε₁ is negative for one polarisation and positive for another. But to count as hyperbolic it has to be larger in size than ε₂ in both, and no such range is 0.05 eV wide. Within that stretch it comes nearest at 5.28 eV, where ε is −4.2 + 4.8i nearly perpendicular to the bc plane and 4.0 + 4.6i at 4° from c.", "The remaining notes are on the crystal's structure and ground state.", "The ground state's bands, in r²SCAN+rVV10, touch or overlap only slightly, and that functional can close a real gap."]}, "run_times": {"this_property": ["r²SCAN+rVV10 single point with independent-particle optics (10 atoms, 240 k-points, 120-point k-mesh for the optics, 147 bands, k·p interpolation between the k-points): 32 s on 16 vCPUs (Intel Xeon)."]}}